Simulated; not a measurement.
{"formula": "C32H16I2N8Sn", "space_group": "P-1", "property": "Mössbauer parameters", "of": {"nucleus": "119Sn"}, "method": {"name": "r²SCAN+rVV10", "program": "dft", "known_error": "In our tests its isomer shifts missed 27 measured ones by 0.12 mm/s on average, and its splittings were typically a quarter off, and too large for tin(II)."}, "notes": ["The parameters are for atoms at rest. Velocities are for the γ ray of 23.87 keV. The splitting has the sign of eQVzz, for the excited level's tabulated quadrupole moment Q of −132 mb (Stone, IAEA, INDC(NDS)-0833, 2021).", "The isomer shift is against CaSnO₃ or SnO₂, from the density at the nucleus by a straight line that is fitted to the measured shifts of 27 sites. How well it ranks similar crystals hasn't been tested.", "Spin–orbit coupling is left out, which can move the gradients at and beside Sn and I. In our tests it moved some heavy elements' by next to nothing, and Bi's in Bi₂Se₃ by over half."], "caution": "The crystal's structure or ground state is in some doubt; see the notes after the results.", "values": {"sites": {"Sn": {"isomer_shift_mm_per_s": 0.41, "quadrupole_splitting_mm_per_s": -1.09, "Vzz_1e21_V_per_m2": 13.1, "asymmetry": 0.17, "Vzz_axis": "at 89° to its shortest bond (to N)"}}}, "structure": {"cell": {"a": 7.532, "b": 8.403, "c": 11.694, "alpha": 73.26, "beta": 75.07, "gamma": 85.9}, "sites": [["Sn", "1a", 0, 0, 0], ["C", "2i", -0.003, 0.2291, 0.16], ["C", "2i", 0.0253, 0.6645, 0.6494], ["C", "2i", 0.0645, 0.7703, 0.7118], ["C", "2i", 0.1011, 0.7036, 0.5229], ["C", "2i", 0.18, 0.9102, 0.649], ["C", "2i", 0.1902, 0.9951, 0.7389], ["C", "2i", 0.1941, 0.325, 0.9597], ["C", "2i", 0.2153, 0.8426, 0.4605], ["C", "2i", 0.257, 0.9469, 0.5229], ["C", "2i", 0.2718, 0.2294, 0.7898], ["C", "2i", 0.3239, 0.4427, 0.8651], ["C", "2i", 0.3705, 0.3837, 0.7597], ["C", "2i", 0.4047, 0.5859, 0.8656], ["C", "2i", 0.4246, 0.3888, 0.3461], ["C", "2i", 0.4973, 0.4664, 0.6539], ["C", "2i", 0.4697, 0.3303, 0.2414], ["N", "2i", 0.0874, 0.9039, 0.8507], ["N", "2i", 0.1175, 0.3344, 0.0731], ["N", "2i", 0.1708, 0.2016, 0.9092], ["N", "2i", 0.2777, 0.1376, 0.7135], ["H", "2i", 0.0621, 0.4436, 0.3014], ["H", "2i", 0.0726, 0.626, 0.4698], ["H", "2i", 0.2717, 0.8679, 0.3619], ["H", "2i", 0.3471, 0.053, 0.4754], ["H", "2i", 0.325, 0.322, 0.4281], ["H", "2i", 0.3715, 0.6301, 0.9471], ["H", "2i", 0.4036, 0.2188, 0.2428], ["H", "2i", 0.4638, 0.5837, 0.4245], ["I", "2i", 0.275, 0.8301, 0.1163]], "relaxed_in": "r²SCAN+rVV10", "starting_structure": "a measured one from the Crystallography Open Database"}, "ground_state": {"method": "r²SCAN+rVV10", "program": "dft", "energy_above_hull_meV_per_atom": 216, "magnetic_order": "none"}, "notes_on_the_results": {"notes": ["By Löwdin's projections, Sn's valence shell holds 0.93 s and 1.80 p electrons, of which the p orbital along the axis of Vzz holds 0.68 electrons, and the two across it 0.56 each on average. These counts move charge from anions to cations, so they compare only between sites with like neighbours, and to about 0.03 electron. In our tests an imbalance of under 0.2 electron followed the gradient poorly. In a few test crystals an s electron was worth about +3.6 mm/s of shift, and a p electron −0.4.", "The remaining notes are on the crystal's structure and ground state.", "In our tests on crystals of molecules, so narrow a gap in r²SCAN+rVV10 was typically 25 to 40% narrower than HSE06's, which may itself be too narrow."]}, "run_times": {"this_property": ["r²SCAN+rVV10 single point with electric field gradients (59 atoms, 72 k-points): 56 s on 16 vCPUs (Intel Xeon).", "r²SCAN+rVV10 single point (59 atoms, 72 k-points): 68 s on 16 vCPUs (Intel Xeon).", "Together these used 33 vCPU-minutes."]}}